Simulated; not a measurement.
{"formula": "Mg2WB6", "space_group": "P6/mmm", "property": "optical response and colour of a metal", "method": {"name": "r²SCAN", "program": "dft", "known_error": "In our tests on 21 metals, its reflectance near 633 nm missed the measured one by 4 percentage points in the median, but by 19 to 28 in copper, TiN and AuAl₂, and in an earlier test by 38 in VN."}, "notes": ["The spectrum is that of independent particles, without local fields or spin–orbit coupling. The free electrons' damping isn't calculated, but taken as 0.1 eV. The transitions between bands are smeared by 0.1 eV, and their lifetimes, which would smooth peaks and dips, are left out.", "A reflectance is a flat surface's at normal incidence, and the colour is that of its mirror reflection in daylight. They and ε are means over polarisations. The film is free-standing and has that mean ε, and the sunlight is AM1.5G. The sphere is far smaller than the wavelength, and a value for a range is a mean over photon energy. The dip is the lowest clear local minimum from 390 to 750 nm, and its place is only rough.", "The lowest plasmon is taken as the first energy at which ε₁ rises through zero with an ε₂ under 2, or under 5 if that zero is sharp. The strongest peak of energy loss can lie far higher."], "values": {"unscreened_plasma_energy_of_free_electrons_eV": 4.61, "least_unscreened_plasma_energy_over_polarisations_eV": 2.91, "polarisation_of_plasmon_and_onset": "along c", "lowest_plasmon_eV": 1.97, "interband_onset_eV": null, "width_of_clear_window_above_plasmon_eV": 0.03, "reflectance_percent": {"450 nm": 39, "550 nm": 35, "633 nm": 29, "650 nm": 38}, "permittivity_at_633_nm": {"ε1": 8.9, "ε2": 1.3}, "dip_in_reflectance": {"wavelength_nm": 620, "reflectance_percent": 26}, "interband_ε2": {"0.5 eV": 18, "0.75 eV": 13, "1 eV": 3.7, "1.25 eV": 1.7, "1.5 eV": 1.0, "2 eV": 1.1, "3 eV": 11, "5 eV": 9.0}, "colour_CIELAB": {"L*": 65, "a*": -5, "b*": -7, "C*": 9}, "sunlight_absorbed_by_an_opaque_piece_percent": 54, "daylight_through_a_10_nm_film_percent": 52, "width_of_hyperbolic_range_eV": 0.71, "absorption_of_a_small_sphere_in_water_um2_per_um3": {"400 to 700 nm": 11, "700 to 1350 nm": 6.5}, "mean_interband_ε2_from_800_to_2500_nm": 6.7}, "structure": {"cell": {"a": 5.294, "c": 3.316}, "sites": [["Mg", "2c", "1/3", "2/3", 0], ["W", "1a", 0, 0, 0], ["B", "6k", 0.3291, 0, 0.5]], "relaxed_in": "r²SCAN", "starting_structure": "a guess, made by putting other elements into another crystal's structure, and relaxing or resizing it with learned potentials"}, "ground_state": {"method": "r²SCAN", "program": "dft", "energy_above_hull_meV_per_atom": 0, "magnetic_order": "none"}, "notes_on_the_results": {"notes": ["The free electrons' plasma energy is 4.61 eV (2.9 across c and 6.8 along c). The plasmon is given for light polarised along c, where the crystal conducts best. With the transitions between bands, the lowest plasmon lies at 1.97 eV, where that polarisation's ε₁ rises through zero and ε₂, with the free electrons' part, is 1.5. By axis, the lowest plasmons are: none under 8 eV (a zero at 1.08 eV is too damped) across c and 1.97 eV along c.", "Up to 8 eV, the mean ε₂ of the transitions between bands has local peaks of 18 at 3.5 eV and 13 at 5.5 eV. For light polarised along c, the ε₂ of the transitions between bands is already over 1 at 0.3 eV, the lowest energy that is looked at, so no onset is given. But it falls under 1 higher up. Counting only energies below 5 eV, it stays there longest from 1.47 eV, and that stretch ends at 1.99 eV. It stays under 1 from the plasmon up to 1.99 eV, which is a clear window of 0.03 eV, less than the transitions are smeared by.", "At 633 nm, by axis, ε is 14 + 1.2i across c and −0.22 + 1.5i along c. Depending on the polarisation, it reflects 33% across c and 22% along c, a contrast of 11 points.", "Between 0.5 and 5 eV, a small sphere of it in water absorbs with its most prominent peak at 1.83 eV, where its cross-section for each volume is 45 μm² per μm³ and ε is −3.5 + 1.5i for the polarisation that absorbs most. The sphere's plasmon needs ε₁ near −3.5 and a small ε₂.", "From 1.20 eV to 1.91 eV the crystal is hyperbolic: ε₁ is negative for one polarisation and positive for another, and in both larger in size than ε₂. The loss matters least at 1.48 eV, where ε is 7.6 + 1.3i across c and −14 + 2.4i along c. Its lower end is set by the positive ε₁, and just beyond it ε is 2.7 + 2.7i across c. Its upper end is set by the negative ε₁, and just beyond it ε is −1.2 + 1.4i along c."]}, "run_times": {"this_property": ["r²SCAN single point with independent-particle optics (9 atoms, 832 k-points, 34 empty bands, k·p interpolation between the k-points): 13 min on 4 vCPUs (AMD EPYC)."]}}